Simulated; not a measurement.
{"formula": "MgCoF5", "space_group": "Immm", "property": "effective masses", "method": {"name": "r²SCAN+U without spin–orbit coupling or phonons, as the bare bands' conductivity masses, averaged over each edge's carriers at 300 K", "program": "The DFT code and BoltzTraP2 26.3.1"}, "notes": ["A carrier's mass is the harmonic mean over directions.", "The distance to the next band is the least at one k-point, among the states within 0.1 eV of the edge.", "The masses are averaged over magnetic domains.", "The moments are held in their order, which a real crystal may have lost at 300 K. Another order, even of nearly the same energy, can halve or double a heavy mass.", "Values are capped at 50 mₑ. A heavier mass is only rough, and the interpolation's noise can make it far too light.", "These masses can depend strongly on the U, and with the same U two codes differed by a quarter in one of our tests. Real carriers in such a crystal may hop as small polarons, which are left out.", "The remaining notes are on the crystal's structure and ground state.", "In our tests on five chlorides and bromides, the gap in r²SCAN with a U was up to 1.5 eV too narrow. We have tested no fluoride, whose gap may be several eV too narrow.", "r²SCAN+U can choose the wrong magnetic order, or give one to a crystal that really has none."], "caution": "Some of these results are doubtful; see the notes after them.", "structure": {"cell": {"a": 3.701, "b": 6.299, "c": 7.527}, "sites": [["Mg", "2a", 0, 0, 0], ["Co", "2c", 0.5, 0.5, 0], ["F", "2d", 0.5, 0, 0.5], ["F", "4h", 0, 0.3092, 0.5], ["F", "4i", 0, 0, 0.2528]], "relaxed_in": "r²SCAN+U (U = 2.3 eV on Co)", "starting_structure": "a calculated one from the Alexandria database"}, "values": {"electron_mass_mₑ": "over 50", "electron_masses_by_direction_mₑ": {"along c": "over 50", "along b": "over 50", "along a": "over 50"}, "electron_density_of_states_mass_mₑ": 27, "effective_density_of_conduction_states_at_300_K_per_cm3": 3.5e+21, "distance_to_the_next_conduction_band_of_its_spin_eV": 0.0, "hole_mass_mₑ": 7.5, "hole_masses_by_direction_mₑ": {"along a": 3.9, "along b": 7.4, "along c": "over 50"}, "hole_density_of_states_mass_mₑ": 14, "effective_density_of_valence_states_at_300_K_per_cm3": 1.4e+21, "distance_to_the_next_valence_band_of_its_spin_eV": 0.01}, "ground_state": {"method": "r²SCAN+U", "program": "dft", "energy_above_hull_meV_per_atom": 87, "magnetic_order": "antiferromagnetic"}, "notes_on_the_results": {"notes": ["Electrons: 52 mₑ along c, 78 along b and 110 along a, with a harmonic mean of 73. Their density-of-states mass, with all bands and valleys, is 26.9 mₑ. At the edge's own wavevector, the next band of its spin lies 0.08 eV higher. Among the states within 0.1 eV of the edge, that vertical distance falls to zero.", "Holes: 3.91 mₑ along a, 7.36 along b and 110 along c, with a harmonic mean of 7.49. Their density-of-states mass, with all bands and valleys, is 14.4 mₑ. At the edge's own wavevector, the next band of its spin lies 0.17 eV lower. Among the states within 0.1 eV of the edge, that vertical distance falls to about 0.01 eV.", "The magnetic cell is twice as large as the crystal's primitive cell. That folds the bands, so the next band can be the same one, brought from another wavevector.", "A check of the slopes at some points suggests that the interpolation makes the holes about 12% too heavy.", "The remaining notes are on the crystal's structure and ground state.", "Another structure of this formula, one built by analogy with a form of ZnCoF₅, in space group P-1, lies 52 meV per atom below the crystal."], "on_the_method": {"known_error": "We have no test on magnets or on bands as narrow as its electrons' and holes', whose masses depend strongly on the functional and the U, and whose real carriers often hop as small polarons."}}, "run_times": {"this_property": ["r²SCAN+U single point with band energies, 5 runs (14 atoms, 243 k-points, spin-polarised): from 25 s (bands at 268 k-points) to 32 s (bands at 320 k-points) on 16 vCPUs (Intel Xeon), summing to 2.4 min.", "BoltzTraP2, band interpolation and Boltzmann transport (14 atoms, 10 bands, 617 irreducible k-points): 19 s on 4 vCPUs (AMD EPYC).", "Together these used 40 vCPU-minutes."]}}